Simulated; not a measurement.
{"material": "amorphous SiO₂/largely crystalline HfO₂ with an oxide layer of W, at 3.6×10¹⁴ cations/cm²", "family": "thinner and thicker dipole layers between amorphous silica and largely crystalline hafnia", "design": {"dopant": "W", "codopant": null, "share": 50, "cations": 4}, "added_cations_1e14_per_cm2": {"W": 3.63}, "method": "Learned potentials made this structure. NEP89 quenched the two films, and PET-MAD relaxed them, and then, with every mass set to 25 u, melted the middle of the stack at 5000 K, held it at 3200 K for 4.5 ps, cooled it to 1400 K in 9 ps and then to 100 K, and relaxed it. r²SCAN at 500 eV (PAW, Γ point, dipole correction) then relaxed it for up to 12 steps, towards 0.12 eV/Å. Atoms tagged 0 stayed where the potentials put them, and those tagged 2 moved as one body. The undoped stacks' and crystalline oxides' values were calculated beforehand in the DFT code, with the same PAW files. A threshold shift is the vacuum step of a blank, which is the same stack with a layer of HfO₂, less this stack's. The blank's layer has as many cations as this one. What HSE06 adds to the blank is taken from a blank with eight. No cell was tested for whether bonds still join the silica to the hafnia.", "check_against_measurements": "At this dose the method failed its check. With La, Al and Y, mean shifts from the blank were 0.165 V off, where predicting no shift gives 0.166, though the three came out in the measured order. From the stack with no layer, which wasn't the check's zero, they were 0.05 V off. The measured values were interpolated or scaled from other doses, and the other elements and quantities are unchecked at this one. No measured shift was compared for W.", "limits": "There is no silicon channel, gate metal or fixed charge, and the layer was put at the interface by hand. The potentials have no explicit long-range electrostatics. PET-MAD's energies favour large dipoles more than r²SCAN's do, so it probably exaggerates differences between layers. The slab's free faces can set its gap. The melt's height is fixed by an assumed volume for each oxide, which the added thickness mostly repeats.", "note": "This is one small glass. Its step scatters from glass to glass by 0.6 to 1.2 V, depending on the layer, so only the mean of many is a prediction. A state's shares are as the DFT code divides it among the atoms, and another division would give other shares.", "zero_of_the_shifts": "The blank only adds HfO₂ to HfO₂, which should shift nothing, yet its vacuum step lies 0.21 ± 0.05 V from that of the stack with no layer, for an unknown cause. So the zero of these shifts is unsure by about that much, and those from the blank were mostly more negative than the measured ones. This layer's mean shift is negative from the blank and positive from the stack with no layer, so the calculation doesn't show which way it moves a threshold.", "threshold_shift_of_all_cells_V": {"mean": -0.189, "standard_error": 0.075, "cells": 126, "mean_from_the_stack_with_no_layer": 0.023}, "r2SCAN": {"vacuum_step_hafnia_less_silica_eV": -1.02, "slab_gap_eV": 2.662, "highest_filled_state_shares": {"O": 0.95, "Si": 0.0, "Hf": 0.04, "W": 0.0}, "lowest_empty_state_shares": {"O": 0.4, "Si": 0.01, "Hf": 0.07, "W": 0.52}, "threshold_shift_V": -1.296, "largest_force_left_eV_per_angstrom": 0.1, "dopants": {"W": {"effective_coordination_number": 4.69, "oxygen_bond_angstrom": 1.848, "share_of_its_oxygens_on_Si": 0.05, "share_of_its_oxygens_on_Hf": 0.8}}, "Si_O_Si_bridges": 46, "oxygens_on_one_Si": 4, "O_O_bonds": 0}, "structure_from_the_learned_potentials": {"cell_angstrom": [10.5, 10.5, 29.0], "elements": "O O Si O Si O O O O O Si Si O O O O O O O Si O O Si O O O O O Si O O O O Si O Si O Si O O Si O O O Si O O O Si O Si Si Si Si Si O O O O O O O O O Si Si Si Si O Si O Si Hf O O O Hf Hf O O O O O O Hf Hf O O O O O O O O O O O O O O O Hf Hf O O Hf Hf O O Hf Hf O O O Hf O O Hf Hf Hf O Hf O O O O O Hf O O Hf Hf O Hf O O O O Hf Hf O O Hf Hf O O O O O W O O W O W O O O W O", "tags": "0001001101111000001110110011010100000101011001001011111111001111100000001122122121212221211112212222221121111222212211221121211222112111121211121111111111111111", "positions_angstrom": [[3.497, 2.172, 6.44], [4.709, 10.22, 8.767], [0.591, 2.062, 8.802], [7.381, 2.493, 9.664], [2.102, 1.363, 6.45], [1.678, 7.81, 5.342], [0.587, 1.973, 10.414], [3.595, 3.996, 12.211], [9.574, 1.588, 8.458], [8.575, 0.195, 10.572], [7.011, 4.064, 9.933], [9.609, 5.135, 11.451], [5.919, 4.224, 11.114], [1.025, 2.388, 5.785], [9.637, 4.157, 6.533], [4.038, 8.484, 5.994], [7.383, 0.137, 8.409], [5.687, 0.768, 6.6], [4.578, 8.476, 10.813], [4.728, 5.096, 11.823], [10.41, 6.035, 10.356], [10.448, 8.305, 9.075], [4.635, 1.042, 9.777], [8.367, 4.649, 10.537], [1.365, 6.654, 7.723], [8.922, 6.267, 8.153], [8.54, 7.917, 10.441], [2.291, 7.796, 10.001], [2.509, 8.99, 6.1], [1.33, 6.648, 16.837], [2.26, 10.498, 5.575], [3.474, 1.651, 10.727], [4.19, 7.248, 8.371], [8.236, 1.189, 9.277], [9.948, 6.637, 5.807], [6.011, 10.142, 7.741], [7.526, 5.428, 6.113], [3.838, 7.356, 9.944], [5.747, 3.474, 6.515], [6.699, 7.984, 15.145], [4.978, 2.168, 7.054], [9.112, 6.1, 12.62], [10.458, 3.903, 12.036], [4.911, 2.234, 8.698], [9.001, 5.64, 6.662], [6.889, 8.81, 11.886], [5.216, 6.1, 6.475], [1.629, 1.094, 7.999], [0.362, 2.338, 11.995], [0.963, 3.523, 8.162], [5.46, 9.493, 11.637], [9.522, 7.055, 9.455], [5.464, 0.688, 13.773], [3.345, 2.393, 12.209], [8.347, 9.278, 11.309], [4.076, 5.936, 10.608], [3.085, 4.156, 17.457], [1.818, 2.076, 12.652], [6.573, 4.87, 8.568], [2.074, 9.091, 7.653], [4.889, 9.778, 13.12], [5.682, 0.428, 10.892], [9.696, 1.516, 12.798], [4.527, 1.835, 13.159], [8.667, 0.542, 13.63], [6.244, 4.941, 6.961], [4.938, 7.596, 7.003], [1.471, 7.997, 8.648], [6.199, 8.6, 7.275], [1.042, 6.544, 6.124], [1.518, 5.007, 5.84], [0.704, 3.779, 6.56], [10.054, 9.327, 19.459], [7.285, 8.039, 18.666], [6.438, 6.457, 21.843], [9.938, 3.934, 21.653], [6.419, 2.898, 19.617], [8.188, 5.342, 22.135], [8.184, 9.221, 23.588], [5.602, 9.544, 17.475], [6.438, 3.933, 21.651], [5.152, 0.529, 15.348], [2.938, 6.457, 21.844], [3.722, 8.692, 15.486], [4.687, 5.343, 22.135], [1.186, 0.094, 22.12], [8.191, 6.782, 23.655], [8.33, 2.808, 19.9], [9.937, 1.214, 21.835], [4.51, 10.417, 20.022], [3.333, 1.109, 17.182], [4.851, 5.13, 20.053], [4.294, 2.527, 19.558], [4.685, 9.222, 23.592], [4.688, 6.782, 23.658], [1.15, 5.04, 20.037], [6.435, 9.185, 21.639], [4.686, 3.968, 23.604], [9.938, 6.46, 21.833], [4.685, 1.526, 23.649], [9.938, 9.188, 21.637], [6.438, 7.932, 23.225], [4.842, 7.057, 14.839], [8.27, 10.16, 20.088], [2.938, 9.183, 21.638], [6.461, 6.176, 19.087], [10.186, 3.386, 19.455], [1.677, 2.632, 19.454], [2.686, 3.039, 14.995], [1.186, 5.342, 22.134], [9.938, 7.93, 23.22], [1.188, 3.968, 23.606], [1.187, 1.526, 23.651], [5.24, 5.924, 16.379], [2.938, 7.931, 23.226], [2.937, 1.209, 21.833], [8.847, 0.57, 15.212], [2.906, 1.063, 19.178], [9.938, 2.676, 23.233], [6.437, 2.675, 23.231], [10.213, 4.879, 18.098], [8.455, 1.252, 17.145], [8.186, 3.968, 23.607], [1.177, 10.497, 19.917], [2.936, 3.933, 21.65], [2.794, 6.375, 18.879], [6.31, 4.208, 18.121], [4.686, 0.093, 22.119], [1.183, 6.781, 23.655], [6.437, 1.21, 21.837], [8.318, 8.021, 16.881], [3.071, 4.281, 19.489], [8.187, 1.526, 23.653], [3.153, 8.182, 19.708], [9.033, 9.825, 17.607], [7.95, 5.518, 20.067], [1.051, 7.863, 19.766], [1.186, 9.221, 23.591], [8.146, 7.244, 13.868], [8.187, 0.096, 22.12], [6.776, 1.171, 18.466], [7.432, 5.436, 14.702], [6.381, 9.627, 19.463], [2.937, 2.675, 23.229], [5.093, 7.801, 19.683], [3.021, 9.37, 18.096], [9.779, 7.563, 18.274], [5.182, 6.122, 13.017], [8.964, 9.499, 12.87], [6.89, 4.605, 16.215], [7.049, 0.865, 13.394], [7.663, 6.041, 17.207], [4.149, 10.037, 16.636], [5.372, 3.605, 15.51], [3.617, 4.243, 15.747], [3.196, 5.747, 14.835], [7.907, 3.138, 16.282], [9.975, 1.965, 18.007], [0.782, 6.368, 18.42], [9.372, 7.582, 15.248]]}, "structure_after_r2SCAN": {"cell_angstrom": [10.5, 10.5, 29.0], "elements": "O O Si O Si O O O O O Si Si O O O O O O O Si O O Si O O O O O Si O O O O Si O Si O Si O O Si O O O Si O O O Si O Si Si Si Si Si O O O O O O O O O Si Si Si Si O Si O Si Hf O O O Hf Hf O O O O O O Hf Hf O O O O O O O O O O O O O O O Hf Hf O O Hf Hf O O Hf Hf O O O Hf O O Hf Hf Hf O Hf O O O O O Hf O O Hf Hf O Hf O O O O Hf Hf O O Hf Hf O O O O O W O O W O W O O O W O", "tags": "0001001101111000001110110011010100000101011001001011111111001111100000001122122121212221211112212222221121111222212211221121211222112111121211121111111111111111", "positions_angstrom": [[3.497, 2.172, 6.44], [4.709, 10.22, 8.767], [0.591, 2.062, 8.802], [7.387, 2.492, 9.651], [2.102, 1.363, 6.45], [1.678, 7.81, 5.342], [0.641, 1.917, 10.404], [3.642, 3.968, 12.208], [9.574, 1.588, 8.458], [8.604, 0.179, 10.552], [7.041, 4.063, 9.92], [9.683, 5.095, 11.403], [5.938, 4.201, 11.081], [1.025, 2.388, 5.785], [9.637, 4.157, 6.533], [4.038, 8.484, 5.994], [7.383, 0.137, 8.409], [5.687, 0.768, 6.6], [4.576, 8.478, 10.806], [4.76, 5.071, 11.795], [10.462, 5.992, 10.29], [10.448, 8.305, 9.075], [4.654, 1.04, 9.774], [8.4, 4.636, 10.526], [1.365, 6.654, 7.723], [8.922, 6.267, 8.153], [8.574, 7.872, 10.456], [2.291, 7.791, 9.999], [2.509, 8.99, 6.1], [1.581, 6.533, 16.742], [2.26, 10.498, 5.575], [3.503, 1.632, 10.738], [4.19, 7.248, 8.371], [8.236, 1.189, 9.277], [9.948, 6.637, 5.807], [6.011, 10.142, 7.741], [7.526, 5.428, 6.113], [3.838, 7.349, 9.947], [5.747, 3.474, 6.515], [6.819, 7.88, 15.041], [4.978, 2.168, 7.054], [9.249, 6.076, 12.575], [10.523, 3.858, 11.979], [4.911, 2.234, 8.698], [9.001, 5.64, 6.662], [6.907, 8.815, 11.811], [5.216, 6.1, 6.475], [1.629, 1.094, 7.999], [0.43, 2.295, 11.982], [0.963, 3.523, 8.162], [5.484, 9.497, 11.599], [9.546, 7.035, 9.448], [5.565, 0.666, 13.747], [3.405, 2.364, 12.226], [8.376, 9.257, 11.285], [4.077, 5.929, 10.611], [3.296, 4.048, 17.406], [1.875, 2.046, 12.66], [6.573, 4.87, 8.568], [2.074, 9.091, 7.653], [4.949, 9.78, 13.089], [5.721, 0.434, 10.862], [9.77, 1.469, 12.778], [4.618, 1.816, 13.146], [8.742, 0.494, 13.602], [6.244, 4.941, 6.961], [4.938, 7.596, 7.003], [1.471, 7.997, 8.648], [6.199, 8.6, 7.275], [1.042, 6.544, 6.124], [1.518, 5.007, 5.84], [0.704, 3.779, 6.56], [10.291, 9.208, 19.411], [7.638, 7.931, 18.789], [6.695, 6.327, 21.786], [10.195, 3.804, 21.596], [6.656, 2.818, 19.574], [8.444, 5.212, 22.078], [8.44, 9.091, 23.532], [5.93, 9.36, 17.385], [6.694, 3.803, 21.594], [5.354, 0.459, 15.327], [3.194, 6.327, 21.787], [3.915, 8.625, 15.46], [4.944, 5.213, 22.078], [1.443, -0.036, 22.064], [8.447, 6.652, 23.598], [8.583, 2.676, 19.759], [10.193, 1.084, 21.778], [4.777, 10.314, 19.978], [3.62, 0.982, 17.195], [5.1, 5.02, 20.006], [4.543, 2.431, 19.516], [4.942, 9.092, 23.535], [4.944, 6.651, 23.601], [1.392, 4.936, 19.97], [6.691, 9.055, 21.582], [4.942, 3.838, 23.547], [10.194, 6.33, 21.776], [4.942, 1.396, 23.592], [10.194, 9.058, 21.58], [6.695, 7.802, 23.168], [4.956, 6.962, 14.791], [8.534, 10.11, 20.043], [3.194, 9.053, 21.581], [6.726, 6.09, 19.095], [10.438, 3.286, 19.364], [1.926, 2.524, 19.413], [2.88, 2.911, 14.968], [1.443, 5.212, 22.076], [10.194, 7.8, 23.163], [1.445, 3.838, 23.548], [1.443, 1.396, 23.594], [5.394, 5.797, 16.29], [3.194, 7.801, 23.169], [3.193, 1.079, 21.776], [8.934, 0.499, 15.181], [3.162, 0.957, 19.167], [10.194, 2.546, 23.176], [6.694, 2.545, 23.174], [10.454, 4.792, 18.014], [8.68, 1.198, 17.133], [8.442, 3.838, 23.55], [1.417, 10.374, 19.858], [3.192, 3.803, 21.593], [3.031, 6.253, 18.802], [6.527, 4.13, 18.077], [4.942, -0.037, 22.062], [1.439, 6.651, 23.598], [6.693, 1.079, 21.78], [8.478, 7.969, 16.89], [3.314, 4.172, 19.437], [8.443, 1.396, 23.596], [3.407, 8.035, 19.669], [9.203, 9.76, 17.582], [8.22, 5.349, 20.014], [1.297, 7.745, 19.694], [1.442, 9.091, 23.534], [8.324, 7.185, 13.877], [8.444, -0.034, 22.063], [6.974, 1.066, 18.425], [7.666, 5.337, 14.686], [6.651, 9.561, 19.406], [3.194, 2.545, 23.172], [5.343, 7.696, 19.607], [3.326, 9.226, 18.064], [10.056, 7.496, 18.146], [5.294, 6.071, 12.968], [9.01, 9.451, 12.838], [7.058, 4.52, 16.177], [7.141, 0.842, 13.34], [7.777, 6.013, 17.174], [4.426, 9.916, 16.626], [5.576, 3.495, 15.444], [3.812, 4.131, 15.693], [3.349, 5.623, 14.782], [8.108, 3.074, 16.267], [10.263, 1.895, 17.895], [1.031, 6.27, 18.327], [9.53, 7.557, 15.257]]}, "run_times": ["melt and quench of 2 cells with the learned potential PET-MAD, 64 runs (160 atoms): 2,167 to 4,503 s each on 4 vCPUs (AMD EPYC, Intel Xeon).", "r²SCAN relaxation, 128 runs (160 atoms): 120 to 863 s each on 16 vCPUs (AMD EPYC, Intel Xeon).", "HSE06 single point, 4 runs (160 atoms): 440 to 1,287 s each on 16 vCPUs (AMD EPYC, Intel Xeon)."]}